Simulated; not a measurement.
{"formula": "La3Ag4Ga2", "space_group": "C2/m", "property": "Bader charges", "method": {"name": "r²SCAN, with Bader's analysis of the density", "program": "our DFT code", "known_error": "In our tests on over 100 crystals, our DFT code's and VASP's mean charges of an element differed by 0.01 e in the median, and by about 0.3 e at most, in perchlorates, where our DFT code's match a calculation with all the electrons."}, "notes": ["A Bader charge is not an oxidation state: in a salt it's usually smaller, and in an alloy it also counts how the atoms share the space.", "Our own script averages the atoms' charges, and gives any maximum of the density on a bond between two like atoms of a non-metal or metalloid to those atoms.", "Electrons between the atoms, as in an electride, count as an atom's unless the density has a maximum there."], "structure": {"cell": {"a": 11.209, "b": 4.69, "c": 8.997, "beta": 112.17}, "sites": [["La", "2a", 0, 0, 0], ["La", "4i", 0.339, 0, 0.3304], ["Ag", "4i", 0.0715, 0, 0.3972], ["Ag", "4i", 0.2864, 0, 0.9425], ["Ga", "4i", 0.3814, 0, 0.7119]], "relaxed_in": "r²SCAN", "starting_structure": "a calculated one from the Alexandria database"}, "values": {"mean_charges_e": {"La": 1.48, "Ag": -0.81, "Ga": -0.6}, "mean_basin_volumes_Å3": {"La": 23.5, "Ag": 25.4, "Ga": 23.4}}, "ground_state": {"method": "r²SCAN", "program": "our DFT code", "energy_above_hull_meV_per_atom": 42, "magnetic_order": "none"}, "run_times": {"this_property": ["Our DFT code, r²SCAN single point with Bader charges (9 atoms, 480 k-points): 19 s on 16 vCPUs (AMD EPYC)."]}}